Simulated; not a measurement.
{"series": "A molecule breaks one of a surface atom's bonds (the proton's relay: none; the surface: Ge(111), with one H on each top Ge atom; the site: 1; the bond: to *Ge (a back bond); the atom's end groups: (NH₂); the atom's bonds to the solid: 3)", "what_changes": "the etchant", "about": "These values are gathered from the members' own records, and the series may have further members that aren't given here. A pair of members is compared in the methods that have both. The methods disagree on it if two put it in opposite orders, each by more than any stated margin, and it's otherwise too close to tell if one is within that margin. Signs are counted likewise. A percentage is null where the mean size is within the margin. Agreement between methods doesn't show that they're right.", "quantities": [{"quantity": "the barrier from the lowest earlier minimum on the surface to the saddle, in eV", "methods_and_checks": ["Plane-wave PAW DFT on slabs in the DFT code, with no zero-point terms. A learned potential proposed the structures, r²SCAN+rVV10 converged them, and any other method is a single point on those. Where 17 saddles from the same search were set against experiments, mostly for small molecules on silicon and metals, r²SCAN+rVV10's energy from the gas was off by 0.38 eV on average (70% of their mean size), and too low in 16. Against seven measured activation energies of eliminations from silanes, halodisilanes and germanes in the gas, r²SCAN+rVV10 with zero-point terms was off by 0.18 eV on average (8%), and missed our mark on the changes between like reactions (0.28 eV off, or about 100% of their mean size). On those molecules ωB97M-V (7%) and CCSD(T) (5%) met our marks. The highest step of one atom's removal didn't predict the measured activation energies of eight whole etches of Si and SiO₂, and missed our mark. Three of those, all by halogens or their atoms, had a stage for which no path to a stable product was found, and the other five were off by 0.8 eV on average (about 80%). RPBE has no dispersion term, so can put a state that dispersion binds, as it does a large adsorbed molecule, far too high. The methods' agreement is therefore also counted without it."], "members": [{"member": "HCl", "note": "Its own record lists a doubt. In its adsorbed complex a proton is shared or has passed to a base.", "r²SCAN+rVV10": 1.98, "HSE06-D3(BJ)": 2.12, "rev-vdW-DF2": 1.9, "RPBE": 2.05, "ωB97M-V": 2.16}, {"member": "HF", "note": "Its own record lists a doubt.", "r²SCAN+rVV10": 2.32, "HSE06-D3(BJ)": 2.52, "rev-vdW-DF2": 2.27, "RPBE": 2.43, "ωB97M-V": 2.48}], "agreement": {"margin": 0.03, "all methods but RPBE": {"on_each_member's_sign": {"agree": 2, "disagree": 0}, "on_each_pair's_order": {"agree": 1, "disagree": 0}}, "all methods": {"on_each_member's_sign": {"agree": 2, "disagree": 0}, "on_each_pair's_order": {"agree": 1, "disagree": 0}}, "HSE06-D3(BJ) against r²SCAN+rVV10": {"on_each_member's_sign": {"agree": 2, "disagree": 0}, "on_each_pair's_order": {"agree": 1, "disagree": 0}, "mean_difference": 0.17, "mean_absolute_difference_as_percent_of_the_mean_size": 7.9, "mean_absolute_difference_in_changes_between_members_as_percent_of_their_mean_size": 17.6}, "rev-vdW-DF2 against r²SCAN+rVV10": {"on_each_member's_sign": {"agree": 2, "disagree": 0}, "on_each_pair's_order": {"agree": 1, "disagree": 0}, "mean_difference": -0.065, "mean_absolute_difference_as_percent_of_the_mean_size": 3.0, "mean_absolute_difference_in_changes_between_members_as_percent_of_their_mean_size": 8.8}, "ωB97M-V against r²SCAN+rVV10": {"on_each_member's_sign": {"agree": 2, "disagree": 0}, "on_each_pair's_order": {"agree": 1, "disagree": 0}, "mean_difference": 0.17, "mean_absolute_difference_as_percent_of_the_mean_size": 7.9, "mean_absolute_difference_in_changes_between_members_as_percent_of_their_mean_size": 5.9}, "RPBE against r²SCAN+rVV10": {"on_each_member's_sign": {"agree": 2, "disagree": 0}, "on_each_pair's_order": {"agree": 1, "disagree": 0}, "mean_difference": 0.09, "mean_absolute_difference_as_percent_of_the_mean_size": 4.2, "mean_absolute_difference_in_changes_between_members_as_percent_of_their_mean_size": 11.8}}}, {"quantity": "the largest rise on the whole way from the reactants to the products, any desorption included, in eV", "methods_and_checks": ["Plane-wave PAW DFT on slabs in the DFT code, with no zero-point terms. A learned potential proposed the structures, r²SCAN+rVV10 converged them, and any other method is a single point on those. Where 17 saddles from the same search were set against experiments, mostly for small molecules on silicon and metals, r²SCAN+rVV10's energy from the gas was off by 0.38 eV on average (70% of their mean size), and too low in 16. Against seven measured activation energies of eliminations from silanes, halodisilanes and germanes in the gas, r²SCAN+rVV10 with zero-point terms was off by 0.18 eV on average (8%), and missed our mark on the changes between like reactions (0.28 eV off, or about 100% of their mean size). On those molecules ωB97M-V (7%) and CCSD(T) (5%) met our marks. The highest step of one atom's removal didn't predict the measured activation energies of eight whole etches of Si and SiO₂, and missed our mark. Three of those, all by halogens or their atoms, had a stage for which no path to a stable product was found, and the other five were off by 0.8 eV on average (about 80%). RPBE has no dispersion term, so can put a state that dispersion binds, as it does a large adsorbed molecule, far too high. The methods' agreement is therefore also counted without it."], "members": [{"member": "HCl", "note": "Its own record lists a doubt. In its adsorbed complex a proton is shared or has passed to a base.", "r²SCAN+rVV10": 1.98, "HSE06-D3(BJ)": 2.12, "rev-vdW-DF2": 1.9, "RPBE": 2.05, "ωB97M-V": 2.16}, {"member": "HF", "note": "Its own record lists a doubt.", "r²SCAN+rVV10": 2.32, "HSE06-D3(BJ)": 2.52, "rev-vdW-DF2": 2.27, "RPBE": 2.43, "ωB97M-V": 2.48}], "agreement": {"margin": 0.03, "all methods but RPBE": {"on_each_member's_sign": {"agree": 2, "disagree": 0}, "on_each_pair's_order": {"agree": 1, "disagree": 0}}, "all methods": {"on_each_member's_sign": {"agree": 2, "disagree": 0}, "on_each_pair's_order": {"agree": 1, "disagree": 0}}, "HSE06-D3(BJ) against r²SCAN+rVV10": {"on_each_member's_sign": {"agree": 2, "disagree": 0}, "on_each_pair's_order": {"agree": 1, "disagree": 0}, "mean_difference": 0.17, "mean_absolute_difference_as_percent_of_the_mean_size": 7.9, "mean_absolute_difference_in_changes_between_members_as_percent_of_their_mean_size": 17.6}, "rev-vdW-DF2 against r²SCAN+rVV10": {"on_each_member's_sign": {"agree": 2, "disagree": 0}, "on_each_pair's_order": {"agree": 1, "disagree": 0}, "mean_difference": -0.065, "mean_absolute_difference_as_percent_of_the_mean_size": 3.0, "mean_absolute_difference_in_changes_between_members_as_percent_of_their_mean_size": 8.8}, "ωB97M-V against r²SCAN+rVV10": {"on_each_member's_sign": {"agree": 2, "disagree": 0}, "on_each_pair's_order": {"agree": 1, "disagree": 0}, "mean_difference": 0.17, "mean_absolute_difference_as_percent_of_the_mean_size": 7.9, "mean_absolute_difference_in_changes_between_members_as_percent_of_their_mean_size": 5.9}, "RPBE against r²SCAN+rVV10": {"on_each_member's_sign": {"agree": 2, "disagree": 0}, "on_each_pair's_order": {"agree": 1, "disagree": 0}, "mean_difference": 0.09, "mean_absolute_difference_as_percent_of_the_mean_size": 4.2, "mean_absolute_difference_in_changes_between_members_as_percent_of_their_mean_size": 11.8}}}, {"quantity": "the saddle's energy from the gas, in eV", "methods_and_checks": ["Plane-wave PAW DFT on slabs in the DFT code, with no zero-point terms. A learned potential proposed the structures, r²SCAN+rVV10 converged them, and any other method is a single point on those. Where 17 saddles from the same search were set against experiments, mostly for small molecules on silicon and metals, r²SCAN+rVV10's energy from the gas was off by 0.38 eV on average (70% of their mean size), and too low in 16. Against seven measured activation energies of eliminations from silanes, halodisilanes and germanes in the gas, r²SCAN+rVV10 with zero-point terms was off by 0.18 eV on average (8%), and missed our mark on the changes between like reactions (0.28 eV off, or about 100% of their mean size). On those molecules ωB97M-V (7%) and CCSD(T) (5%) met our marks. The highest step of one atom's removal didn't predict the measured activation energies of eight whole etches of Si and SiO₂, and missed our mark. Three of those, all by halogens or their atoms, had a stage for which no path to a stable product was found, and the other five were off by 0.8 eV on average (about 80%). RPBE has no dispersion term, so can put a state that dispersion binds, as it does a large adsorbed molecule, far too high. The methods' agreement is therefore also counted without it."], "members": [{"member": "HCl", "note": "Its own record lists a doubt. In its adsorbed complex a proton is shared or has passed to a base.", "r²SCAN+rVV10": 1.28, "HSE06-D3(BJ)": 1.39, "rev-vdW-DF2": 1.23, "RPBE": 1.82, "ωB97M-V": 1.53}, {"member": "HF", "note": "Its own record lists a doubt.", "r²SCAN+rVV10": 1.64, "HSE06-D3(BJ)": 1.9, "rev-vdW-DF2": 1.63, "RPBE": 2.07, "ωB97M-V": 1.88}], "agreement": {"margin": 0.03, "all methods but RPBE": {"on_each_member's_sign": {"agree": 2, "disagree": 0}, "on_each_pair's_order": {"agree": 1, "disagree": 0}}, "all methods": {"on_each_member's_sign": {"agree": 2, "disagree": 0}, "on_each_pair's_order": {"agree": 1, "disagree": 0}}, "HSE06-D3(BJ) against r²SCAN+rVV10": {"on_each_member's_sign": {"agree": 2, "disagree": 0}, "on_each_pair's_order": {"agree": 1, "disagree": 0}, "mean_difference": 0.185, "mean_absolute_difference_as_percent_of_the_mean_size": 12.7, "mean_absolute_difference_in_changes_between_members_as_percent_of_their_mean_size": 41.7}, "rev-vdW-DF2 against r²SCAN+rVV10": {"on_each_member's_sign": {"agree": 2, "disagree": 0}, "on_each_pair's_order": {"agree": 1, "disagree": 0}, "mean_difference": -0.03, "mean_absolute_difference_as_percent_of_the_mean_size": 2.1, "mean_absolute_difference_in_changes_between_members_as_percent_of_their_mean_size": 11.1}, "ωB97M-V against r²SCAN+rVV10": {"on_each_member's_sign": {"agree": 2, "disagree": 0}, "on_each_pair's_order": {"agree": 1, "disagree": 0}, "mean_difference": 0.245, "mean_absolute_difference_as_percent_of_the_mean_size": 16.8, "mean_absolute_difference_in_changes_between_members_as_percent_of_their_mean_size": 2.8}, "RPBE against r²SCAN+rVV10": {"on_each_member's_sign": {"agree": 2, "disagree": 0}, "on_each_pair's_order": {"agree": 1, "disagree": 0}, "mean_difference": 0.485, "mean_absolute_difference_as_percent_of_the_mean_size": 33.2, "mean_absolute_difference_in_changes_between_members_as_percent_of_their_mean_size": 30.6}}}, {"quantity": "the adsorption energy, in eV", "methods_and_checks": ["Plane-wave PAW DFT on slabs in the DFT code, with no zero-point terms. A learned potential proposed the structures, r²SCAN+rVV10 converged them, and any other method is a single point on those. Where 17 saddles from the same search were set against experiments, mostly for small molecules on silicon and metals, r²SCAN+rVV10's energy from the gas was off by 0.38 eV on average (70% of their mean size), and too low in 16. Against seven measured activation energies of eliminations from silanes, halodisilanes and germanes in the gas, r²SCAN+rVV10 with zero-point terms was off by 0.18 eV on average (8%), and missed our mark on the changes between like reactions (0.28 eV off, or about 100% of their mean size). On those molecules ωB97M-V (7%) and CCSD(T) (5%) met our marks. The highest step of one atom's removal didn't predict the measured activation energies of eight whole etches of Si and SiO₂, and missed our mark. Three of those, all by halogens or their atoms, had a stage for which no path to a stable product was found, and the other five were off by 0.8 eV on average (about 80%). RPBE has no dispersion term, so can put a state that dispersion binds, as it does a large adsorbed molecule, far too high. The methods' agreement is therefore also counted without it."], "members": [{"member": "HCl", "note": "Its own record lists a doubt. In its adsorbed complex a proton is shared or has passed to a base.", "r²SCAN+rVV10": -0.7, "HSE06-D3(BJ)": -0.73, "rev-vdW-DF2": -0.67, "RPBE": -0.23, "ωB97M-V": -0.63}, {"member": "HF", "note": "Its own record lists a doubt.", "r²SCAN+rVV10": -0.67, "HSE06-D3(BJ)": -0.63, "rev-vdW-DF2": -0.64, "RPBE": -0.36, "ωB97M-V": -0.6}], "agreement": {"margin": 0.03, "all methods but RPBE": {"on_each_member's_sign": {"agree": 2, "disagree": 0}, "on_each_pair's_order": {"agree": 0, "disagree": 0, "too_close_to_tell": 1}}, "all methods": {"on_each_member's_sign": {"agree": 2, "disagree": 0}, "on_each_pair's_order": {"agree": 0, "disagree": 1}}, "HSE06-D3(BJ) against r²SCAN+rVV10": {"on_each_member's_sign": {"agree": 2, "disagree": 0}, "on_each_pair's_order": {"agree": 0, "disagree": 0, "too_close_to_tell": 1}, "mean_difference": 0.005, "mean_absolute_difference_as_percent_of_the_mean_size": 5.1, "mean_absolute_difference_in_changes_between_members_as_percent_of_their_mean_size": null}, "rev-vdW-DF2 against r²SCAN+rVV10": {"on_each_member's_sign": {"agree": 2, "disagree": 0}, "on_each_pair's_order": {"agree": 0, "disagree": 0, "too_close_to_tell": 1}, "mean_difference": 0.03, "mean_absolute_difference_as_percent_of_the_mean_size": 4.4, "mean_absolute_difference_in_changes_between_members_as_percent_of_their_mean_size": null}, "ωB97M-V against r²SCAN+rVV10": {"on_each_member's_sign": {"agree": 2, "disagree": 0}, "on_each_pair's_order": {"agree": 0, "disagree": 0, "too_close_to_tell": 1}, "mean_difference": 0.07, "mean_absolute_difference_as_percent_of_the_mean_size": 10.2, "mean_absolute_difference_in_changes_between_members_as_percent_of_their_mean_size": null}, "RPBE against r²SCAN+rVV10": {"on_each_member's_sign": {"agree": 2, "disagree": 0}, "on_each_pair's_order": {"agree": 0, "disagree": 0, "too_close_to_tell": 1}, "mean_difference": 0.39, "mean_absolute_difference_as_percent_of_the_mean_size": 56.9, "mean_absolute_difference_in_changes_between_members_as_percent_of_their_mean_size": null}}}, {"quantity": "the reaction energy, in eV", "methods_and_checks": ["Plane-wave PAW DFT on slabs in the DFT code, with no zero-point terms. A learned potential proposed the structures, r²SCAN+rVV10 converged them, and any other method is a single point on those. Where 17 saddles from the same search were set against experiments, mostly for small molecules on silicon and metals, r²SCAN+rVV10's energy from the gas was off by 0.38 eV on average (70% of their mean size), and too low in 16. Against seven measured activation energies of eliminations from silanes, halodisilanes and germanes in the gas, r²SCAN+rVV10 with zero-point terms was off by 0.18 eV on average (8%), and missed our mark on the changes between like reactions (0.28 eV off, or about 100% of their mean size). On those molecules ωB97M-V (7%) and CCSD(T) (5%) met our marks. The highest step of one atom's removal didn't predict the measured activation energies of eight whole etches of Si and SiO₂, and missed our mark. Three of those, all by halogens or their atoms, had a stage for which no path to a stable product was found, and the other five were off by 0.8 eV on average (about 80%). RPBE has no dispersion term, so can put a state that dispersion binds, as it does a large adsorbed molecule, far too high. The methods' agreement is therefore also counted without it."], "members": [{"member": "HCl", "note": "Its own record lists a doubt. In its adsorbed complex a proton is shared or has passed to a base. It's to the lowest product found. The path's own is +0.28 eV in r²SCAN+rVV10. ", "r²SCAN+rVV10": 0.21, "HSE06-D3(BJ)": 0.28, "rev-vdW-DF2": 0.27, "RPBE": 0.81, "ωB97M-V": 0.24}, {"member": "HF", "note": "Its own record lists a doubt. It's to the lowest product found. The path's own is +0.38 eV in r²SCAN+rVV10. ", "r²SCAN+rVV10": 0.21, "HSE06-D3(BJ)": 0.45, "rev-vdW-DF2": 0.34, "RPBE": 0.75, "ωB97M-V": 0.29}], "agreement": {"margin": 0.03, "all methods but RPBE": {"on_each_member's_sign": {"agree": 2, "disagree": 0}, "on_each_pair's_order": {"agree": 0, "disagree": 0, "too_close_to_tell": 1}}, "all methods": {"on_each_member's_sign": {"agree": 2, "disagree": 0}, "on_each_pair's_order": {"agree": 0, "disagree": 1}}, "HSE06-D3(BJ) against r²SCAN+rVV10": {"on_each_member's_sign": {"agree": 2, "disagree": 0}, "on_each_pair's_order": {"agree": 0, "disagree": 0, "too_close_to_tell": 1}, "mean_difference": 0.155, "mean_absolute_difference_as_percent_of_the_mean_size": 73.8, "mean_absolute_difference_in_changes_between_members_as_percent_of_their_mean_size": null}, "rev-vdW-DF2 against r²SCAN+rVV10": {"on_each_member's_sign": {"agree": 2, "disagree": 0}, "on_each_pair's_order": {"agree": 0, "disagree": 0, "too_close_to_tell": 1}, "mean_difference": 0.095, "mean_absolute_difference_as_percent_of_the_mean_size": 45.2, "mean_absolute_difference_in_changes_between_members_as_percent_of_their_mean_size": null}, "ωB97M-V against r²SCAN+rVV10": {"on_each_member's_sign": {"agree": 2, "disagree": 0}, "on_each_pair's_order": {"agree": 0, "disagree": 0, "too_close_to_tell": 1}, "mean_difference": 0.055, "mean_absolute_difference_as_percent_of_the_mean_size": 26.2, "mean_absolute_difference_in_changes_between_members_as_percent_of_their_mean_size": null}, "RPBE against r²SCAN+rVV10": {"on_each_member's_sign": {"agree": 2, "disagree": 0}, "on_each_pair's_order": {"agree": 0, "disagree": 0, "too_close_to_tell": 1}, "mean_difference": 0.57, "mean_absolute_difference_as_percent_of_the_mean_size": 271.4, "mean_absolute_difference_in_changes_between_members_as_percent_of_their_mean_size": null}}}]}